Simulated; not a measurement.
{"formula": "TiPd2Zn2In", "space_group": "P-3m1", "property": "Bader charges", "method": {"name": "r²SCAN, with Bader's analysis of the density", "program": "our DFT code", "known_error": "In our tests on over 100 crystals, our DFT code's and VASP's mean charges of an element differed by 0.01 e in the median, and by about 0.3 e at most, in perchlorates, where our DFT code's match a calculation with all the electrons."}, "notes": ["A Bader charge is not an oxidation state: in a salt it's usually smaller, and in an alloy it also counts how the atoms share the space.", "Our own script averages the atoms' charges, and gives any maximum of the density on a bond between two like atoms of a non-metal or metalloid to those atoms.", "Electrons between the atoms, as in an electride, count as an atom's unless the density has a maximum there."], "caution": "The crystal's structure or ground state is in some doubt; see the notes after the results.", "values": {"mean_charges_e": {"Ti": 1.37, "Pd": -0.9, "Zn": 0.11, "In": 0.21}, "mean_basin_volumes_Å3": {"Ti": 10.9, "Pd": 19.6, "Zn": 13.4, "In": 18.1}}, "structure": {"cell": {"a": 4.394, "c": 5.685}, "sites": [["Ti", "1a", 0, 0, 0], ["Pd", "2d", "1/3", "2/3", 0.2614], ["Zn", "2d", "1/3", "2/3", 0.7936], ["In", "1b", 0, 0, 0.5]], "relaxed_in": "r²SCAN", "starting_structure": "a calculated one from the Alexandria database"}, "ground_state": {"method": "r²SCAN", "program": "our DFT code", "energy_above_hull_meV_per_atom": 79, "magnetic_order": "antiferromagnetic", "kind_of_order_is_decided_in_this_method": false}, "notes_on_the_results": {"notes": ["The remaining notes are on the crystal's structure and ground state.", "The magnetic order is undecided, since the lowest states are too close to rank with confidence. Only some starts reach its moments, and DFT often gives such a metal moments that the real one lacks, so this one's may not be real."]}, "run_times": {"this_property": ["Our DFT code, r²SCAN single point with Bader charges (12 atoms, 486 k-points, spin-polarised): 70 s on 16 vCPUs (AMD EPYC)."]}}